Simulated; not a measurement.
{"series": "Mn on Ge's site in different crystals", "what_changes": "the host, in order of its band gap", "about": "These values are gathered from the members' own records, and the series may have further members that aren't given here. A pair of members is compared in the methods that have both. The methods disagree on it if two put it in opposite orders, each by more than any stated margin, and it's otherwise too close to tell if one is within that margin. Signs are counted likewise. A percentage is null where the mean size is within the margin. Agreement between methods doesn't show that they're right.", "quantities": [{"quantity": "the donor level, at which it stops being positive, in eV below the conduction-band bottom", "methods_and_checks": ["Each member is one guest atom in a supercell at one k-point, corrected for the cell's size, and usually by a larger cell in r²SCAN, which in narrow gaps has four. With VASP its structures were searched for in PBEsol and relaxed in r²SCAN, with rVV10 where that is named. The hybrids HSE06 and DD-RSH-CAM, in our DFT code, start mainly from those and from each other's, and r²SCAN's levels are set against HSE06's band edges, so the three aren't independent. Spin–orbit coupling is left out. Where an element has several sites, members may be on different ones. A value that isn't settled is left out, and the members' own records have further doubts. On 104 measured levels r²SCAN was 14% of the gap off on average, which passed our mark. It missed on 3d metals on a site and in Ge. On 105 measured levels HSE06 was 13% of the gap off on average, which passed our mark. It missed on 3d metals on a site, on interstitials and in Ge. On 98 measured levels DD-RSH-CAM was 16% of the gap off on average, which passed our mark. It missed on 3d metals on a site, on interstitials, in Ge, on single acceptors, on interstitial hydrogen and on 3d metals. The tests of the method as it's run here weren't blind: the calculation, and our rules for which values count, were refined after results on those cases had been seen, though nothing was fitted to them. In earlier blind tests against measurement, all three passed our mark on hydrogen and missed it on single donors, and r²SCAN passed it on 3d metals and missed it on single acceptors. A level in the gap is never negative, so the tally of signs says nothing here."], "members": [{"member": "GeTe (R3m)", "note": "None was found in each method."}, {"member": "GeSi3 (P-4m2)", "r²SCAN": 0.74, "HSE06": 0.86, "DD-RSH-CAM": 0.81}, {"member": "GeSi (F-43m)", "note": "None was found in HSE06 and DD-RSH-CAM.", "r²SCAN": 1.05}, {"member": "Ge4Se3S (P-1)", "note": "None is counted, though there may be one, in r²SCAN+rVV10. It isn't settled in HSE06 and DD-RSH-CAM."}, {"member": "Ge4SeS3 (P-1)", "note": "None is counted, though there may be one, in each method."}, {"member": "GeSe2 (I-42d)", "note": "None is counted, though there may be one, in HSE06.", "r²SCAN+rVV10": 2.08, "DD-RSH-CAM": 2.6}, {"member": "GeO2 (P4_2/mnm)", "note": "None was found in HSE06. None is counted, though there may be one, in r²SCAN.", "DD-RSH-CAM": 4.37}, {"member": "GeO2 (P3_121)", "r²SCAN": 3.02, "HSE06": 3.6, "DD-RSH-CAM": 6.08}], "agreement": {"margin": 0.05, "all methods": {"on_each_member's_sign": {"agree": 3, "disagree": 0}, "on_each_pair's_order": {"agree": 1, "disagree": 0}}, "r²SCAN against DD-RSH-CAM": {"on_each_member's_sign": {"agree": 2, "disagree": 0}, "on_each_pair's_order": {"agree": 1, "disagree": 0}, "mean_difference": -1.56, "mean_absolute_difference_as_percent_of_the_mean_size": 45.4, "mean_absolute_difference_in_changes_between_members_as_percent_of_their_mean_size": 56.7}, "HSE06 against DD-RSH-CAM": {"on_each_member's_sign": {"agree": 2, "disagree": 0}, "on_each_pair's_order": {"agree": 1, "disagree": 0}, "mean_difference": -1.22, "mean_absolute_difference_as_percent_of_the_mean_size": 36.7, "mean_absolute_difference_in_changes_between_members_as_percent_of_their_mean_size": 48.0}}}, {"quantity": "the acceptor level, at which it turns negative, in eV above the valence-band top", "methods_and_checks": ["Each member is one guest atom in a supercell at one k-point, corrected for the cell's size, and usually by a larger cell in r²SCAN, which in narrow gaps has four. With VASP its structures were searched for in PBEsol and relaxed in r²SCAN, with rVV10 where that is named. The hybrids HSE06 and DD-RSH-CAM, in our DFT code, start mainly from those and from each other's, and r²SCAN's levels are set against HSE06's band edges, so the three aren't independent. Spin–orbit coupling is left out. Where an element has several sites, members may be on different ones. A value that isn't settled is left out, and the members' own records have further doubts. On 104 measured levels r²SCAN was 14% of the gap off on average, which passed our mark. It missed on 3d metals on a site and in Ge. On 105 measured levels HSE06 was 13% of the gap off on average, which passed our mark. It missed on 3d metals on a site, on interstitials and in Ge. On 98 measured levels DD-RSH-CAM was 16% of the gap off on average, which passed our mark. It missed on 3d metals on a site, on interstitials, in Ge, on single acceptors, on interstitial hydrogen and on 3d metals. The tests of the method as it's run here weren't blind: the calculation, and our rules for which values count, were refined after results on those cases had been seen, though nothing was fitted to them. In earlier blind tests against measurement, all three passed our mark on hydrogen and missed it on single donors, and r²SCAN passed it on 3d metals and missed it on single acceptors. A level in the gap is never negative, so the tally of signs says nothing here."], "members": [{"member": "GeTe (R3m)", "note": "None was found in each method."}, {"member": "GeSi3 (P-4m2)", "r²SCAN": 0.69, "HSE06": 0.54, "DD-RSH-CAM": 0.48}, {"member": "GeSi (F-43m)", "r²SCAN": 0.57, "HSE06": 0.46, "DD-RSH-CAM": 0.44}, {"member": "Ge4Se3S (P-1)", "note": "None is counted, though there may be one, in r²SCAN+rVV10. It isn't settled in HSE06 and DD-RSH-CAM."}, {"member": "Ge4SeS3 (P-1)", "note": "None is counted, though there may be one, in each method."}, {"member": "GeSe2 (I-42d)", "r²SCAN+rVV10": 0.77, "HSE06": 0.55, "DD-RSH-CAM": 0.71}, {"member": "GeO2 (P4_2/mnm)", "r²SCAN": 3.2, "HSE06": 2.48, "DD-RSH-CAM": 2.53}, {"member": "GeO2 (P3_121)", "r²SCAN": 3.99, "HSE06": 3.46, "DD-RSH-CAM": 4.02}], "agreement": {"margin": 0.05, "all methods": {"on_each_member's_sign": {"agree": 5, "disagree": 0}, "on_each_pair's_order": {"agree": 8, "disagree": 0, "too_close_to_tell": 2}}, "DD-RSH-CAM against HSE06": {"on_each_member's_sign": {"agree": 5, "disagree": 0}, "on_each_pair's_order": {"agree": 8, "disagree": 0, "too_close_to_tell": 2}, "mean_difference": 0.138, "mean_absolute_difference_as_percent_of_the_mean_size": 11.3, "mean_absolute_difference_in_changes_between_members_as_percent_of_their_mean_size": 17.9}, "r²SCAN against HSE06": {"on_each_member's_sign": {"agree": 4, "disagree": 0}, "on_each_pair's_order": {"agree": 6, "disagree": 0}, "mean_difference": 0.378, "mean_absolute_difference_as_percent_of_the_mean_size": 21.8, "mean_absolute_difference_in_changes_between_members_as_percent_of_their_mean_size": 20.2}}}, {"quantity": "formation energy from the elements at 0 K, with the Fermi level in mid-gap, in eV", "methods_and_checks": ["The guest comes from its element at 0 K, and any atom that it replaces returns to its own, so no compound limits their chemical potentials. The Fermi level is in the middle of HSE06's gap, and each method has its own lowest charge there. The elements have r²SCAN's structures and magnetic orders in each method, but for weak moments and moves worth under 0.05 eV, and any change that r²SCAN found in a larger supercell is added in each. Unless it's noted otherwise, the r²SCAN and rev-vdW-DF2 values are VASP's, shifted by our DFT code's difference from it on single points in r²SCAN. The HSE06 value comes from the same code and supercells as its levels, with no dispersion forces. The rev-vdW-DF2 value comes from single points in VASP on r²SCAN's structures and spins, at each charge within 0.5 eV of the lowest in r²SCAN. HSE06's and rev-vdW-DF2's formation energies haven't been checked against measurements."], "members": [{"member": "GeTe (R3m)", "note": "HSE06's value rests on elemental Mn, and a hybrid is poorly suited to a magnetic metal.", "r²SCAN+rVV10": -0.82, "HSE06": -1.52, "rev-vdW-DF2": 0.22}, {"member": "GeSi3 (P-4m2)", "note": "HSE06's value rests on elemental Mn, and a hybrid is poorly suited to a magnetic metal.", "r²SCAN": 1.86, "HSE06": 1.79, "rev-vdW-DF2": 1.96}, {"member": "GeSi (F-43m)", "note": "The charge in mid-gap is 0 in r²SCAN, −1 in HSE06, 0 in rev-vdW-DF2. HSE06's value rests on elemental Mn, and a hybrid is poorly suited to a magnetic metal.", "r²SCAN": 1.8, "HSE06": 1.66, "rev-vdW-DF2": 1.91}, {"member": "Ge4Se3S (P-1)", "r²SCAN+rVV10": -0.92, "rev-vdW-DF2": 0.22}, {"member": "Ge4SeS3 (P-1)", "note": "HSE06's value rests on elemental Mn, and a hybrid is poorly suited to a magnetic metal.", "r²SCAN+rVV10": -1.01, "HSE06": -1.72, "rev-vdW-DF2": 0.13}, {"member": "GeSe2 (I-42d)", "note": "HSE06's value rests on elemental Mn, and a hybrid is poorly suited to a magnetic metal.", "r²SCAN+rVV10": -0.27, "HSE06": -0.48, "rev-vdW-DF2": 0.24}, {"member": "GeO2 (P4_2/mnm)", "note": "HSE06's value rests on elemental Mn, and a hybrid is poorly suited to a magnetic metal.", "r²SCAN": -0.7, "HSE06": -0.32, "rev-vdW-DF2": -0.46}, {"member": "GeO2 (P3_121)", "note": "The charge in mid-gap is 0 in r²SCAN, 0 in HSE06, +1 in rev-vdW-DF2. HSE06's value rests on elemental Mn, and a hybrid is poorly suited to a magnetic metal.", "r²SCAN": 0.84, "HSE06": 1.28, "rev-vdW-DF2": 0.73}], "agreement": {"margin": 0.1, "all methods": {"on_each_member's_sign": {"agree": 4, "disagree": 4}, "on_each_pair's_order": {"agree": 15, "disagree": 3, "too_close_to_tell": 6}}, "HSE06 against rev-vdW-DF2": {"on_each_member's_sign": {"agree": 4, "disagree": 3}, "on_each_pair's_order": {"agree": 15, "disagree": 3, "too_close_to_tell": 3}, "mean_difference": -0.577, "mean_absolute_difference_as_percent_of_the_mean_size": 95.9, "mean_absolute_difference_in_changes_between_members_as_percent_of_their_mean_size": 101.6}, "r²SCAN+rVV10 against rev-vdW-DF2": {"on_each_member's_sign": {"agree": 0, "disagree": 4}, "on_each_pair's_order": {"agree": 1, "disagree": 0, "too_close_to_tell": 5}, "mean_difference": -0.958, "mean_absolute_difference_as_percent_of_the_mean_size": 472.8, "mean_absolute_difference_in_changes_between_members_as_percent_of_their_mean_size": null}, "r²SCAN against rev-vdW-DF2": {"on_each_member's_sign": {"agree": 4, "disagree": 0}, "on_each_pair's_order": {"agree": 5, "disagree": 0, "too_close_to_tell": 1}, "mean_difference": -0.085, "mean_absolute_difference_as_percent_of_the_mean_size": 11.1, "mean_absolute_difference_in_changes_between_members_as_percent_of_their_mean_size": 12.6}}}]}